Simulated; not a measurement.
{"formula": "FeCoP", "space_group": "P4/nmm", "property": "magnetic ground state among collinear orders", "method": {"name": "r²SCAN", "program": "dft", "known_error": "On metals of V to Ni other than oxides and halides in our tests, it told rightly whether a magnet has a net moment or is an antiferromagnet in 82 of 96, made strong magnets' net moments 14% too large on average, and gave moments to 13 of 22 that have no magnetic order. Its competing phases and elements may have used any of our builds. Put on one zero, their energies agreed within 0.13 meV per atom in nine of ten, but about one magnetic run in fifty ended in another state."}, "notes": ["The moments are spins alone, and a site's is that within a sphere whose radius is about 0.4 of its atom's shortest bond.", "r²SCAN puts the magnetic metals Cr, Fe and Co too low in energy beside many of their compounds, so one that has been made can seem unstable, most of all where that element is among its competing phases.", "Plain r²SCAN's moments in the antiferromagnetic metals that we tested were about right where the measured ones are large, but 1 to 2 μB too high where those are about 2 μB or less. Plain r²SCAN also gives moments, small or large, to many metals that have no magnetic order."], "caution": "Some of these results are doubtful; see the notes after them.", "values": {"magnetic_order": "antiferromagnetic", "kind_of_order_is_decided_in_this_method": true, "net_moment_μB_per_formula_unit": 0.0, "site_moments_μB": {"Fe": [2.43, -2.43], "Co": [0.51, -0.51]}, "list_of_orders": [{"order": "the ground state's order (spins opposed in all of the Fe–Fe pairs at 2.86 Å, none at 4.77 Å and all at 5.60 Å)", "energy_meV_per_magnetic_atom": -5.7}, {"order": "parallel spins", "energy_meV_per_magnetic_atom": 0}, {"order": "spins opposed in half of the Fe–Fe pairs at 2.86 Å, half at 4.77 Å and all at 5.60 Å", "energy_meV_per_magnetic_atom": 31}, {"order": "spins opposed in 1/4 of the Fe–Fe pairs at 2.86 Å, 1/4 at 4.77 Å and none at 5.60 Å", "energy_meV_per_magnetic_atom": 31}]}, "structure": {"origin_choice": 2, "cell": {"a": 3.475, "c": 5.567}, "sites": [["Fe", "2c", 0.25, 0.25, 0.3596], ["Co", "2a", 0.75, 0.25, 0], ["P", "2c", 0.25, 0.25, 0.7558]], "relaxed_in": "r²SCAN", "starting_structure": "a calculated one from the Alexandria database"}, "ground_state": {"method": "r²SCAN", "program": "dft", "energy_above_hull_meV_per_atom": 48}, "notes_on_the_results": {"notes": ["By their coarse meshes of k-points, the list's energies can be several meV off.", "The crystal lies 48 meV per atom above another structure of this formula, one from the Materials Project in space group Pnma.", "Spins are parallel out to 2.65 Å, and opposed in all of the Fe–Fe pairs at 2.91 Å and in none of the Co–Co pairs at 3.47 Å. The spins form (001) layers 1.6 to 2.0 Å apart, three up and three down.", "This is the lowest state found from 15 collinear starts. The list's distances and energies, per Fe or Co atom, are from rougher runs with fewer k-points, on the structure relaxed from parallel spins. With the two compared states relaxed and with the full k-points, this state lies 14.2 meV per Fe or Co atom below parallel spins. The list leaves out further states, from +34 up."]}}